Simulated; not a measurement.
{"formula": "LaCo6Ga12", "space_group": "R-3m", "property": "relaxed structure and formation energy", "method": {"name": "r²SCAN", "program": "dft", "known_error": "On magnetic metals in our tests, it missed measured formation enthalpies by 0.08 eV per atom and volumes by 2% on average. Its competing phases and elements may have used any of our builds. Put on one zero, their energies agreed within 0.13 meV per atom in nine of ten, but about one magnetic run in fifty ended in another state."}, "notes": ["A learned potential took the relaxation's first steps, and DFT finished it. No distortion of lower symmetry was looked for, except any that an order of spins or orbitals brings, so the crystal may be unstable against one.", "The hull is built from a list of measured and predicted phases of these elements, in the same method. Most of those were relaxed by a learned potential and then loosely by DFT, which in a few left the potential's cell as it was.", "In our tests the cohesive energies of 22 transition metals missed by 0.4 eV per atom on average, and a compound carries its elements' errors in proportion.", "The states at the Fermi level are averaged over about 0.1 eV.", "A label such as Ga1 counts that element's sites, in the structure's order.", "The formation energy is relative to double hcp La, ferromagnetic fcc Co (lower in r²SCAN than its usual form) and α-Ga.", "Our list of phases has no other structure of this formula, so none was compared.", "r²SCAN puts the magnetic metals Cr, Fe and Co too low in energy beside many of their compounds, so one that has been made can seem unstable, most of all where that element is among its competing phases. In our tests, the formation energies of CoSb, Co₂P, Zr₂Co, HfCo₂, FeGe, FeSi and Cr₃Si lay about 0.1 to 0.2 eV per atom above measured ones, but those of Pt's alloys with Cr or Fe (CrPt₃, FePt, FePt₃ and Fe₃Pt) lay about as far below."], "caution": "Some of these results are doubtful; see the notes after them.", "structure": {"cell": {"a": 10.893, "c": 8.351}, "sites": [["La", "3a", 0, 0, 0], ["Co", "18h", 0.1391, 0.8609, 0.5895], ["Ga", "18g", 0.3819, 0, 0.5], ["Ga", "18h", 0.0904, 0.9096, 0.3291]], "relaxed_in": "r²SCAN", "before_relaxation": {"source": "a calculated one from the Alexandria database", "space_group": "R-3m", "cell": {"a": 11.018, "c": 8.396}, "sites": [["La", "3a", 0, 0, 0], ["Co", "18h", 0.1388, 0.8612, 0.5911], ["Ga", "18g", 0.3812, 0, 0.5], ["Ga", "18h", 0.09, 0.91, 0.3293]]}}, "values": {"formation_energy_eV_per_atom": -0.201, "energy_above_hull_meV_per_atom": 100, "cohesive_energy_eV_per_atom": 3.69, "band_gap_eV": 0.0, "states_at_fermi_level_per_eV_per_atom": 0.39, "unenhanced_sommerfeld_coefficient_mJ_per_K2_per_mol_of_atoms": 0.93, "density_g_per_cm3": 7.72, "volume_Å3_per_atom": 15.05, "magnetic_order": "antiferromagnetic", "kind_of_order_is_decided_in_this_method": true, "net_moment_μB_per_formula_unit": 0.0, "dimensions_of_bonding": 3, "is_polar": false, "nearest_neighbours_Å": {"Co–Ga": 2.36, "La–Ga": 3.23}, "neighbours": {"La": "18 Ga (6 at 3.23 and 12 at 3.67 Å) and 6 Co at 3.72 Å", "Co": "8 Ga (7 at 2.36 to 2.46 and 1 at 2.87 Å), 2 Co at 3.02 Å and 1 La at 3.72 Å", "Ga1": "4 Co (2 at 2.42 and 2 at 2.46 Å), 7 Ga at 2.57 to 3.16 Å and 2 La at 3.67 Å", "Ga2": "4 Co (1 at 2.36, 2 at 2.40 and 1 at 2.87 Å), 7 Ga at 2.67 to 3.16 Å and 1 La at 3.23 Å"}, "lowest_mixture_of_other_formulas": [{"formula": "CoGa2", "space_group": "P4/mmm", "share_of_atoms": 0.526, "formation_energy_eV_per_atom": -0.204, "structure_is_by_analogy": true}, {"formula": "CoGa", "space_group": "Pm-3m", "share_of_atoms": 0.281, "formation_energy_eV_per_atom": -0.189, "structure_is_from": "the Materials Project"}, {"formula": "La3Ga8", "space_group": "Immm", "share_of_atoms": 0.193, "formation_energy_eV_per_atom": -0.727, "structure_is_from": "Alexandria"}], "energy_above_that_mixture_meV_per_atom": 100}, "notes_on_the_results": {"notes": ["DFT often gives a metal weak moments that the real one lacks, so this one's may not be real."]}, "run_times": {"relaxation_and_ground_state": ["The learned potential PET-OMat, first guess at the structure, which DFT may not use (19 atoms): 8 s on 4 vCPUs (AMD EPYC).", "r²SCAN single point, 4 runs (19 atoms): from 25 s (6×6×6 k-mesh, light settings) to 40 s (54 k-points, spin-polarised) on 4 vCPUs (Intel Xeon), summing to 2.0 min.", "r²SCAN single point, 13 runs: from 9 s (19 atoms, 7×7×7 k-mesh) to 2.0 min (19 atoms, 176 k-points, spin-polarised, light settings) on 16 vCPUs, summing to 12 min.", "r²SCAN relaxation, 3 runs (5 steps): from 12 s (19 atoms, 175 k-points) to 71 s (38 atoms, 80 k-points, spin-polarised) on 16 vCPUs, summing to 1.7 min.", "r²SCAN single point with band energies (38 atoms, 175 k-points, bands at 50 k-points, spin-polarised): 56 s on 16 vCPUs (AMD EPYC).", "Together these used 4.2 vCPU-hours."]}}